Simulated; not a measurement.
{"formula": "Li2WO3(TeO3)", "space_group": "P2_1/c", "property": "relaxed structure and ground state", "method": {"name": "vdW-DF3-opt2", "program": "VASP 6.6.1", "in_general": "The crystal is relaxed with density functional theory in VASP, a plane-wave PAW code, using vdW-DF3-opt2, a nonlocal van der Waals functional, with spin. DFT starts from a learned potential's guess (PET-MAD or PET-OMat) where that lies near the starting structure, and from the starting structure too where the guess goes far. A few collinear magnetic orders are tried wherever a moment survives, and the relaxation keeps the starting symmetry unless such an order lowers it. All this is at 0 K, for perfectly ordered crystals, without zero-point energy, spin–orbit coupling or a Hubbard U. VASP gives the energies, forces and stresses, and our own optimiser moves the atoms and the cell, with the stress corrected for the finite cutoff."}, "structure": {"cell": {"a": 5.37, "b": 12.964, "c": 8.493, "beta": 125.23}, "sites": [["Li", "4e", 0.0442, 0.0685, 0.2379], ["Li", "4e", 0.2657, 0.1491, 0.0232], ["W", "4e", 0.4764, 0.0931, 0.7572], ["Te", "4e", 0.1845, 0.7023, 0.9343], ["O", "4e", 0.1416, 0.0559, 0.7486], ["O", "4e", 0.1852, 0.6929, 0.7028], ["O", "4e", 0.2274, 0.2481, 0.6941], ["O", "4e", 0.307, 0.0228, 0.159], ["O", "4e", 0.3281, 0.0957, 0.5078], ["O", "4e", 0.3313, 0.6551, 0.4657]], "relaxed_in": "vdW-DF3-opt2", "starting_structure": "a measured one from the Crystallography Open Database", "before_relaxation": {"space_group": "P2_1/c", "cell": {"a": 5.395, "b": 12.944, "c": 8.527, "beta": 124.87}, "sites": [["Li", "4e", 0.043, 0.068, 0.2361], ["Li", "4e", 0.265, 0.146, 0.0212], ["W", "4e", 0.4721, 0.0929, 0.7549], ["Te", "4e", 0.1828, 0.7042, 0.9321], ["O", "4e", 0.1566, 0.0557, 0.7604], ["O", "4e", 0.1961, 0.6929, 0.7114], ["O", "4e", 0.2197, 0.2482, 0.6932], ["O", "4e", 0.3086, 0.0201, 0.1636], ["O", "4e", 0.3123, 0.0929, 0.5081], ["O", "4e", 0.331, 0.6574, 0.4691]]}}, "values": {"volume_Å3_per_atom": 12.08, "density_g_per_cm3": 5.79, "formation_energy_eV_per_atom": -2.034, "band_gap_eV": 3.41, "least_direct_gap_eV": 3.45, "magnetic_order": "none"}, "measured": ["Measured at 293 K: a = 5.395 Å, b = 12.944 Å, c = 8.527 Å and β = 124.87° (Nguyen and Halasyamani, Inorganic Chemistry, 2012; COD 4330276). The relaxed volume is 1.1% smaller. In the measured cell, the relaxed fractional coordinates put every atom within 0.10 Å of its measured place."], "notes_on_the_results": {"notes": ["Relaxed Li₂WO₃(TeO₃): space group P2_1/c, 40 atoms in the primitive cell, 12.08 Å³ per atom, 5.79 g/cm³", "Neighbours: Li1 has 5 O (4 at 1.92 to 2.07 and 1 at 2.68 Å) [1 more O at 3.00 Å]. Li2 has 5 O at 1.94 to 2.36 Å. W has 6 O (3 at 1.78 to 1.82 and 3 at 2.09 to 2.30 Å) [WO₆ octahedron, uneven bonds, angles 76 to 103°]. Te has 4 O (1 at 1.91, 2 at 1.97 and 1 at 2.44 Å) [TeO₃ trigonal pyramid]. O1 has 1 W at 1.82 Å, 2 Li at 1.93 and 2.36 Å and 1 Te at 2.44 Å. O2 has 1 Te at 1.97 Å, 1 W at 2.09 Å and 1 Li at 2.12 Å. O3 has 1 Te at 1.91 Å, 2 Li at 2.07 and 2.68 Å and 1 W at 2.30 Å. O4 has 1 W at 1.78 Å and 2 Li at 1.94 and 1.97 Å. O5 has 1 W at 1.78 Å and 1 Li at 1.92 Å. O6 has 1 Te at 1.97 Å, 2 Li at 2.07 and 2.11 Å and 1 W at 2.11 Å. The shortest Li–Li distance is 2.89 Å and Li–W 3.14 Å.", "Formation energy: −2.034 eV per atom, from bcc Li (space group Im-3m), bcc W (space group Im-3m), trigonal Te (space group P3_121) and O₂ molecules.", "Magnetism: no moments survive from a start with parallel spins.", "Band gap (vdW-DF3-opt2): 3.41 eV, indirect, from Γ to a point near k = (0.01, 0, −0.41). The least direct gap is 3.45 eV, at Γ. Here k is in the reciprocal axes of the conventional cell."]}, "run_times": {"this_calculation": ["The learned potential PET-MAD, first guess at the structure, which DFT may not use (40 atoms): 13 s on 4 vCPUs (Intel Xeon).", "VASP, vdW-DF3-opt2 single point, 2 runs (40 atoms): 6.7 min (48 k-points) and 9.0 min (12 k-points, spin-polarised, light settings) on 32 vCPUs.", "The learned potential PET-OMat, finite-difference Hessian to precondition DFT's relaxation (40 atoms): 15 s on 4 vCPUs (Intel Xeon).", "VASP, vdW-DF3-opt2 relaxation (40 atoms, 12 k-points, 5 steps): 11 min on 32 vCPUs (AMD EPYC).", "VASP, vdW-DF3-opt2 single point with band energies (40 atoms, 20 k-points, bands at 103 k-points): 13 min on 32 vCPUs (AMD EPYC).", "Together these used 21 vCPU-hours."]}}